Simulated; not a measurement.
{"formula": "Ca3VN3", "space_group": "Cmcm", "property": "Bader charges", "method": {"name": "r²SCAN, with Bader's analysis of the density", "program": "our DFT code", "known_error": "In our tests on over 100 crystals, our DFT code's and VASP's mean charges of an element differed by 0.01 e in the median, and by about 0.3 e at most, in perchlorates, where our DFT code's match a calculation with all the electrons."}, "notes": ["A Bader charge is not an oxidation state: in a salt it's usually smaller, and in an alloy it also counts how the atoms share the space.", "Our own script averages the atoms' charges, and gives any maximum of the density on a bond between two like atoms of a non-metal or metalloid to those atoms."], "values": {"mean_charges_e": {"Ca": 1.43, "V": 1.07, "N": -1.79}, "mean_basin_volumes_Å3": {"Ca": 13.1, "V": 15.9, "N": 18.5}}, "structure": {"cell": {"a": 8.489, "b": 10.33, "c": 5.053}, "sites": [["Ca", "4c", 0, 0.1082, 0.25], ["Ca", "8g", 0.2139, 0.3848, 0.25], ["V", "4c", 0, 0.6973, 0.25], ["N", "4c", 0, 0.8728, 0.25], ["N", "8g", 0.1928, 0.6241, 0.25]], "relaxed_in": "r²SCAN", "starting_structure": "a measured one from the Crystallography Open Database"}, "ground_state": {"method": "r²SCAN", "program": "our DFT code", "energy_above_hull_meV_per_atom": 0, "magnetic_order": "none"}, "notes_on_the_results": {"notes": ["The remaining notes are on the crystal's structure and ground state.", "At its size, the gap in r²SCAN is typically 20 to 40% too narrow, by our tests, and can be under half the real one."]}, "run_times": {"this_property": ["Our DFT code, r²SCAN single point with Bader charges (14 atoms, 192 k-points): 16 s on 4 vCPUs (AMD EPYC)."]}}